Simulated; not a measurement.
{"formula": "C2H7N7O3", "space_group": "Fdd2", "property": "refractive index and optical absorption", "method": {"name": "r²SCAN+rVV10 by independent particles, moved to HSE06's gap, without excitons, local fields, phonons or spin–orbit coupling", "program": "dft", "known_error": "In our tests on three crystals of molecules or rare-gas atoms the refractive index was 6 to 9% too high, partly because their relaxed cells are denser than the measured ones."}, "notes": ["Local fields, which are strong in a molecule or a molecular ion, would lower the index most along its bonds, and can halve the birefringence, though they hardly changed a carbonate's.", "The nitrate ion also absorbs light near 4.1 eV, by an excitation within the ion, which a band gap leaves out (in water at 303 nm: Holliman et al., 2017, Sci. Rep. 7, 11105).", "The onsets rest on HSE06's gap, which is too narrow in such crystals, and leave out excitons, which lower a real edge and so take back much of that error, or reverse it. In our two tests, that gap lay 0.3 and 0.4 eV above the measured edge of absorption.", "The remaining notes are on the crystal's structure and ground state.", "In a crystal of molecules, the gap in r²SCAN+rVV10 was typically 35 to 45% narrower than by G₀W₀ in our tests."], "structure": {"cell": {"a": 17.948, "b": 30.478, "c": 5.434}, "sites": [["C", "16b", 0.0924, 0.1587, 0], ["C", "16b", 0.1168, 0.2389, 0.0491], ["H", "16b", 0.0601, 0.14, 0.8675], ["H", "16b", 0.0544, 0.3331, 1.0003], ["H", "16b", 0.0692, 0.1553, 0.1846], ["H", "16b", 0.0774, 0.4596, 0.5804], ["H", "16b", 0.0742, 0.0175, 0.0714], ["H", "16b", 0.0999, 0.3976, 0.2497], ["H", "16b", 0.1114, 0.0807, 0.6156], ["O", "16b", 0.0159, 0.1152, 0.5084], ["O", "16b", 0.0326, 0.0511, 0.3448], ["O", "16b", 0.0614, 0.4085, 0.7317], ["N", "16b", 0.0043, 0.4142, 0.8609], ["N", "16b", 0.046, 0.2186, 0.7371], ["N", "16b", 0.0477, 0.2602, 0.7331], ["N", "16b", 0.0888, 0.2043, 0.9271], ["N", "16b", 0.091, 0.2739, 0.9246], ["N", "16b", 0.0901, 0.4887, 0.4934], ["N", "16b", 0.1038, 0.3165, 0.9913]], "relaxed_in": "r²SCAN+rVV10", "starting_structure": "a measured one from the Crystallography Open Database"}, "values": {"refractive_index_at_long_wavelengths": 1.61, "electronic_permittivity": 2.6, "refractive_index_at_589_nm": 1.64, "refractive_index_at_589_nm_by_polarisation": {"along a": 1.57, "along b": 1.73, "along c": 1.6}, "birefringence_at_long_wavelengths": 0.143, "birefringence_at_589_nm": 0.153, "abbe_number": 39, "onset_of_direct_absorption_at_1_per_μm_eV": 5.12, "onset_above_band_gap_eV": 0.13, "onset_of_direct_absorption_at_10_per_μm_eV": 5.62, "direct_absorption_at_589_nm_per_μm": 0, "efficiency_of_an_ideal_solar_cell_0.5_μm_thick_by_direct_absorption_percent": 0.0}, "ground_state": {"method": "r²SCAN+rVV10", "program": "dft", "energy_above_hull_meV_per_atom": 459, "magnetic_order": "none"}, "notes_on_the_results": {"notes": ["Every transition is moved up by 1.23 eV, which makes the least direct gap 5.06 eV, as in HSE06. The band gap in HSE06 is 4.98 eV, and without phonons nothing is absorbed between the two.", "The transition across r²SCAN+rVV10's least direct gap, at Γ, is forbidden or nearly so: its Kane energy 2|p|²/m is under 0.01 eV. The first transition at that point whose mean Kane energy is 1 eV or more lies 0.96 eV higher.", "Some polarisation reaches 1 per μm at 5.10 eV, and at 5.46 eV all of them do, a spread of 0.37 eV. By axis, it is first reached at 5.46 eV along a, 5.10 eV along b and 5.46 eV along c.", "Up to 12 eV, the mean ε₂, smoothed by 0.1 eV, has peaks of 1.3 at 6.0 eV, 4.6 at 7.0 eV and 2.0 at 9.3 eV."]}, "run_times": {"this_property": ["HSE06 single point with band energies (76 atoms, 15 k-points, bands at 5 k-points): 82 s on 32 vCPUs (Intel Xeon).", "r²SCAN+rVV10 single point with independent-particle optics (76 atoms, 20 k-points, 10-point k-mesh for the optics, 317 bands, k·p interpolation between the k-points): 1.9 min on 16 vCPUs (Intel Xeon).", "r²SCAN+rVV10 single point with independent-particle optics (76 atoms, 20 k-points, 1 k-point for the optics, 114 empty bands): 98 s on 16 vCPUs (Intel Xeon).", "Together these used 1.7 vCPU-hours."]}}